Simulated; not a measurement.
{"formula": "CaScGa", "space_group": "Pnma", "property": "relaxed structure and formation energy", "method": {"name": "r²SCAN", "program": "dft", "known_error": "On alloys and other crystals with few anions or none in our tests, it missed measured formation enthalpies by 0.05 eV per atom and volumes by 1.5% on average. Its competing phases and elements may have used any of our builds. Put on one zero, their energies agreed within 0.13 meV per atom in nine of ten, but about one magnetic run in fifty ended in another state."}, "notes": ["A learned potential took the relaxation's first steps, and DFT finished it. No distortion of lower symmetry was looked for, except any that an order of spins or orbitals brings, so the crystal may be unstable against one.", "The hull is built from a list of measured and predicted phases of these elements, in the same method. Most of those were relaxed by a learned potential and then loosely by DFT, which in a few left the potential's cell as it was.", "In our tests the cohesive energies of 22 transition metals missed by 0.4 eV per atom on average, and a compound carries its elements' errors in proportion.", "The formation energy is relative to fcc Ca, hcp Sc (ferromagnetic in r²SCAN, unlike the real metal; the moments lower that metal by about 40 meV per Sc atom) and α-Ga.", "Our list of phases has no other structure of this formula, so none was compared.", "In an intermetallic compound, boride, carbide or silicide of a transition metal, the gap in r²SCAN can be too wide as well as too narrow."], "caution": "Some of these results are doubtful; see the notes after them.", "values": {"formation_energy_eV_per_atom": -0.467, "energy_above_hull_meV_per_atom": 32, "cohesive_energy_eV_per_atom": 3.45, "band_gap_eV": 0.29, "gap_is_direct": false, "least_direct_gap_eV": 0.36, "density_g_per_cm3": 3.44, "volume_Å3_per_atom": 24.88, "magnetic_order": "none", "dimensions_of_bonding": 3, "is_polar": false, "nearest_neighbours_Å": {"Sc–Ga": 2.8, "Ca–Ga": 3.1}, "neighbours": {"Ca": "5 Ga (1 at 3.10, 2 at 3.34 and 2 at 3.40 Å), 6 Sc at 3.33 to 3.58 Å and 2 Ca at 3.84 Å [1 more Ga at 3.83 Å]", "Sc": "4 Ga (1 at 2.80, 2 at 2.82 and 1 at 2.84 Å), 6 Ca at 3.33 to 3.58 Å and 2 Sc at 3.57 Å", "Ga": "4 Sc (1 at 2.80, 2 at 2.82 and 1 at 2.84 Å) and 5 Ca (1 at 3.10, 2 at 3.34 and 2 at 3.40 Å)"}, "lowest_mixture_of_other_formulas": [{"formula": "Sc3Ga2", "space_group": "I4/mcm", "share_of_atoms": 0.556, "formation_energy_eV_per_atom": -0.643, "structure_is_from": "the Materials Project"}, {"formula": "Ca28Ga11", "space_group": "Imm2", "share_of_atoms": 0.394, "formation_energy_eV_per_atom": -0.362, "structure_is_from": "the Materials Project"}, {"formula": "Ca", "share_of_atoms": 0.051}], "energy_above_that_mixture_meV_per_atom": 32}, "structure": {"cell": {"a": 7.675, "b": 4.739, "c": 8.21}, "sites": [["Ca", "4c", 0.0169, 0.25, 0.1831], ["Sc", "4c", 0.1511, 0.25, 0.5801], ["Ga", "4c", 0.2866, 0.25, 0.9026]], "relaxed_in": "r²SCAN", "before_relaxation": {"source": "a calculated one from the Alexandria database", "space_group": "Pnma", "cell": {"a": 7.635, "b": 4.755, "c": 8.307}, "sites": [["Ca", "4c", 0.0162, 0.25, 0.1843], ["Sc", "4c", 0.1527, 0.25, 0.5782], ["Ga", "4c", 0.2842, 0.25, 0.9013]]}}, "notes_on_the_results": {"notes": ["With a gap as narrow as this crystal's, r²SCAN can put the wrong valley lowest, as it does in Ge.", "No moments survive from a start with parallel spins.", "The band gap is indirect, from a point near k = (0, 0.17, 0.4) to a point near k = (0.14, 0, 0). The least direct gap lies at a point near k = (0.11, 0, 0). Here k is in the reciprocal axes of the conventional cell."]}, "run_times": {"relaxation_and_ground_state": ["The learned potential PET-MAD, first guess at the structure, which DFT may not use (12 atoms): 14 s on 4 vCPUs (AMD EPYC).", "r²SCAN single point, 4 runs (12 atoms): from 11 s (54 k-points, light settings) to 18 s (128 k-points) on 4 vCPUs, summing to 62 s.", "r²SCAN relaxation (12 atoms, 60 k-points, 6 steps): 23 s on 4 vCPUs (Intel Xeon).", "r²SCAN single point with band energies (12 atoms, 90 k-points, bands at 112 k-points): 11 s on 16 vCPUs (AMD EPYC).", "r²SCAN single point with band energies, 2 runs (12 atoms, 90 k-points): 14 s (bands at 7 k-points) and 24 s (bands at 37 k-points) on 4 vCPUs (Intel Xeon).", "Together these used 12 vCPU-minutes."]}}